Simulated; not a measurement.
{"material": "amorphous Sc₀.₇Si₀.₃O₁.₆₅ on 4H-SiC", "family": "amorphous insulators on GaN and silicon carbide", "design": {"channel": "4H-SiC", "host": "Sc", "guest": "Si", "share": 0.3, "nitrogen": 0}, "what": "one periodic stack of amorphous Sc₀.₇Si₀.₃O₁.₆₅ and 4H-SiC(0001), with two interfaces", "formula": "Sc28C120H24O78Si132", "method": "Quenched from the melt with the learned potential PET-MAD, and partly relaxed in r²SCAN with the channel's inner planes held. The barriers use this stack's line-up, HSE06 edges for the channel, and dielectric-dependent PBE0 edges for the vibrating glass. The channel is two mirrored halves, whose backs are capped with hydrogen and face each other across a gap.", "check_against_measurements": {"summary": "Barriers for holes were compared with 18 photoemission values from three groups, mostly of simple oxides on GaN. A change of insulator within one group's values was 0.63 eV off, against 1.03 eV for predicting no change, but among the metal oxides alone it was hardly better than predicting no change. Barriers for electrons failed the same check (1.6 eV off, no better than no change), and oxynitrides, the interface's own dipole and the other properties are unchecked.", "properties": {"barrier for holes": {"bar": "missed, with an error in a change of 0.63 eV, where 0.5 was allowed and predicting no change gives 1.03", "least_change_taken_as_resolved": "0.65 eV"}}, "failed": {"barrier for electrons": "an error in a change of 1.63 eV, against a bar of 0.50 and 1.60 for predicting no change"}}, "caveats": ["The hybrid's gaps of these glasses can miss those of real films by about 2 eV either way. Silica's is 9.9 eV against a measured 8.9 (Afanas'ev and Stesmans, 2000), and MgO's barriers on GaN are 2.3 eV for holes and 0.1 for electrons, against a measured 1.2 and 2.8 (Supardan and colleagues, 2019)."], "caution": "Some of these results are doubtful; see the notes after them.", "quench_ps": 14.1, "barriers_ev": {"electrons": 1.129, "holes": 2.575}, "r2scan_gap_at_one_k_point_ev": 2.946, "largest_force_left_ev_angstrom": 0.058, "structure_from_learned_potential": {"lattice_angstrom": [[9.228, 5.328, 0.0], [-9.228, 5.328, 0.0], [0.0, 0.0, 45.097]], "sites_fractional": [["Si", 0.9969, 0.4963, 0.6063], ["Si", 0.1636, 0.8364, 0.6074], ["Si", 0.9963, 0.9994, 0.606], ["Si", 0.1629, 0.3301, 0.609], ["Si", 0.3266, 0.6688, 0.6075], ["Si", 0.3234, 0.1594, 0.6079], ["Si", 0.4966, 0.4997, 0.6086], ["Si", 0.6623, 0.8275, 0.6078], ["Si", 0.5026, 0.0059, 0.6084], ["Si", 0.6667, 0.3315, 0.6102], ["Si", 0.8349, 0.6649, 0.6069], ["Si", 0.8302, 0.1636, 0.6076], ["C", 0.1617, 0.668, 0.5936], ["C", 0.3325, 0.999, 0.5939], ["C", 0.1632, 0.1665, 0.5929], ["C", 0.3302, 0.5006, 0.5951], ["C", 0.4985, 0.8338, 0.5946], ["C", 0.4953, 0.3306, 0.5963], ["C", 0.665, 0.6633, 0.5943], ["C", 0.8273, 0.9947, 0.594], ["C", 0.6662, 0.1679, 0.5936], ["C", 0.8303, 0.4973, 0.5937], ["C", 0.9981, 0.8331, 0.5928], ["C", 0.9987, 0.3305, 0.5934], ["Si", 0.1658, 0.6673, 0.5517], ["Si", 0.3333, 0.9999, 0.5519], ["Si", 0.1662, 0.1671, 0.5516], ["Si", 0.3326, 0.4998, 0.5524], ["Si", 0.5001, 0.8338, 0.5522], ["Si", 0.4991, 0.3327, 0.5529], ["Si", 0.6662, 0.666, 0.5519], ["Si", 0.8319, 0.9989, 0.5518], ["Si", 0.6666, 0.1673, 0.5521], ["Si", 0.8324, 0.499, 0.5519], ["Si", 0.9999, 0.8331, 0.5514], ["Si", 0.9998, 0.3326, 0.5519], ["C", 0.1667, 0.5, 0.538], ["C", 0.3333, 0.8333, 0.538], ["C", 0.1667, 1.0, 0.538], ["C", 0.3333, 0.3333, 0.538], ["C", 0.5, 0.6667, 0.538], ["C", 0.5, 0.1667, 0.538], ["C", 0.6667, 0.5, 0.538], ["C", 0.8333, 0.8333, 0.538], ["C", 0.6667, 1.0, 0.538], ["C", 0.8333, 0.3333, 0.538], ["C", 0.0, 0.6667, 0.538], ["C", 0.0, 0.1667, 0.538], ["Si", 0.1667, 0.5, 0.496], ["Si", 0.3333, 0.8333, 0.496], ["Si", 0.1667, 1.0, 0.496], ["Si", 0.3333, 0.3333, 0.496], ["Si", 0.5, 0.6667, 0.496], ["Si", 0.5, 0.1667, 0.496], ["Si", 0.6667, 0.5, 0.496], ["Si", 0.8333, 0.8333, 0.496], ["Si", 0.6667, 1.0, 0.496], ["Si", 0.8333, 0.3333, 0.496], ["Si", 0.0, 0.6667, 0.496], ["Si", 0.0, 0.1667, 0.496], ["C", 0.1667, 0.6667, 0.482], ["C", 0.3333, 0.0, 0.482], ["C", 0.1667, 0.1667, 0.482], ["C", 0.3333, 0.5, 0.482], ["C", 0.5, 0.8333, 0.482], ["C", 0.5, 0.3333, 0.482], ["C", 0.6667, 0.6667, 0.482], ["C", 0.8333, 0.0, 0.482], ["C", 0.6667, 0.1667, 0.482], ["C", 0.8333, 0.5, 0.482], ["C", 0.0, 0.8333, 0.482], ["C", 0.0, 0.3333, 0.482], ["Si", 0.1667, 0.6667, 0.4402], ["Si", 0.3333, 0.0, 0.4402], ["Si", 0.1667, 0.1667, 0.4402], ["Si", 0.3333, 0.5, 0.4402], ["Si", 0.5, 0.8333, 0.4402], ["Si", 0.5, 0.3333, 0.4402], ["Si", 0.6667, 0.6667, 0.4402], ["Si", 0.8333, 0.0, 0.4402], ["Si", 0.6667, 0.1667, 0.4402], ["Si", 0.8333, 0.5, 0.4402], ["Si", 0.0, 0.8333, 0.4402], ["Si", 0.0, 0.3333, 0.4402], ["C", 1.0, 0.5, 0.4263], ["C", 0.1667, 0.8333, 0.4263], ["C", 0.0, 0.0, 0.4263], ["C", 0.1667, 0.3333, 0.4263], ["C", 0.3333, 0.6667, 0.4263], ["C", 0.3333, 0.1667, 0.4263], ["C", 0.5, 0.5, 0.4263], ["C", 0.6667, 0.8333, 0.4263], ["C", 0.5, 1.0, 0.4263], ["C", 0.6667, 0.3333, 0.4263], ["C", 0.8333, 0.6667, 0.4263], ["C", 0.8333, 0.1667, 0.4263], ["Si", 1.0, 0.5, 0.3843], ["Si", 0.1667, 0.8333, 0.3843], ["Si", 0.0, 0.0, 0.3843], ["Si", 0.1667, 0.3333, 0.3843], ["Si", 0.3333, 0.6667, 0.3843], ["Si", 0.3333, 0.1667, 0.3843], ["Si", 0.5, 0.5, 0.3843], ["Si", 0.6667, 0.8333, 0.3843], ["Si", 0.5, 1.0, 0.3843], ["Si", 0.6667, 0.3333, 0.3843], ["Si", 0.8333, 0.6667, 0.3843], ["Si", 0.8333, 0.1667, 0.3843], ["C", 0.1667, 0.6667, 0.3704], ["C", 0.3333, 0.0, 0.3704], ["C", 0.1667, 0.1667, 0.3704], ["C", 0.3333, 0.5, 0.3704], ["C", 0.5, 0.8333, 0.3704], ["C", 0.5, 0.3333, 0.3704], ["C", 0.6667, 0.6667, 0.3704], ["C", 0.8333, 0.0, 0.3704], ["C", 0.6667, 0.1667, 0.3704], ["C", 0.8333, 0.5, 0.3704], ["C", 0.0, 0.8333, 0.3704], ["C", 0.0, 0.3333, 0.3704], ["H", 0.1667, 0.6667, 0.3466], ["H", 0.3333, 0.0, 0.3466], ["H", 0.1667, 0.1667, 0.3466], ["H", 0.3333, 0.5, 0.3466], ["H", 0.5, 0.8333, 0.3466], ["H", 0.5, 0.3333, 0.3466], ["H", 0.6667, 0.6667, 0.3466], ["H", 0.8333, 0.0, 0.3466], ["H", 0.6667, 0.1667, 0.3466], ["H", 0.8333, 0.5, 0.3466], ["H", 0.0, 0.8333, 0.3466], ["H", 0.0, 0.3333, 0.3466], ["Si", 0.0035, 0.5046, 0.0009], ["Si", 0.1685, 0.8361, 0.0003], ["Si", 0.0044, 0.0044, 0.9996], ["Si", 0.166, 0.3333, 0.9986], ["Si", 0.3355, 0.6724, 0.0001], ["Si", 0.3377, 0.1716, 0.9985], ["Si", 0.5001, 0.5027, 0.9982], ["Si", 0.6702, 0.8384, 0.9987], ["Si", 0.5094, 0.0087, 1.0], ["Si", 0.6757, 0.3412, 0.0002], ["Si", 0.8346, 0.6663, 0.0], ["Si", 0.8378, 0.1709, 0.9989], ["C", 0.1683, 0.6702, 0.0145], ["C", 0.3373, 0.0031, 0.0133], ["C", 0.1703, 0.1696, 0.0136], ["C", 0.3342, 0.5017, 0.0127], ["C", 0.5053, 0.8387, 0.0135], ["C", 0.5051, 0.3387, 0.0126], ["C", 0.668, 0.6695, 0.0123], ["C", 0.8363, 0.0036, 0.0131], ["C", 0.6736, 0.1734, 0.0141], ["C", 0.8379, 0.505, 0.0151], ["C", 0.0004, 0.8353, 0.0134], ["C", 0.0021, 0.3366, 0.0135], ["Si", 0.1668, 0.6672, 0.0561], ["Si", 0.334, 0.0006, 0.0554], ["Si", 0.1674, 0.1672, 0.0554], ["Si", 0.3334, 0.4997, 0.0551], ["Si", 0.5012, 0.8344, 0.0555], ["Si", 0.5006, 0.3343, 0.0551], ["Si", 0.6666, 0.667, 0.0552], ["Si", 0.8337, 0.0007, 0.0554], ["Si", 0.6681, 0.1679, 0.0558], ["Si", 0.8341, 0.5008, 0.0563], ["Si", 0.0, 0.8337, 0.0556], ["Si", 0.0002, 0.3336, 0.0556], ["C", 0.1667, 0.5, 0.0697], ["C", 0.3333, 0.8333, 0.0697], ["C", 0.1667, 1.0, 0.0697], ["C", 0.3333, 0.3333, 0.0697], ["C", 0.5, 0.6667, 0.0697], ["C", 0.5, 0.1667, 0.0697], ["C", 0.6667, 0.5, 0.0697], ["C", 0.8333, 0.8333, 0.0697], ["C", 0.6667, 1.0, 0.0697], ["C", 0.8333, 0.3333, 0.0697], ["C", 0.0, 0.6667, 0.0697], ["C", 0.0, 0.1667, 0.0697], ["Si", 0.1667, 0.5, 0.1117], ["Si", 0.3333, 0.8333, 0.1117], ["Si", 0.1667, 1.0, 0.1117], ["Si", 0.3333, 0.3333, 0.1117], ["Si", 0.5, 0.6667, 0.1117], ["Si", 0.5, 0.1667, 0.1117], ["Si", 0.6667, 0.5, 0.1117], ["Si", 0.8333, 0.8333, 0.1117], ["Si", 0.6667, 1.0, 0.1117], ["Si", 0.8333, 0.3333, 0.1117], ["Si", 0.0, 0.6667, 0.1117], ["Si", 0.0, 0.1667, 0.1117], ["C", 0.1667, 0.6667, 0.1257], ["C", 0.3333, 0.0, 0.1257], ["C", 0.1667, 0.1667, 0.1257], ["C", 0.3333, 0.5, 0.1257], ["C", 0.5, 0.8333, 0.1257], ["C", 0.5, 0.3333, 0.1257], ["C", 0.6667, 0.6667, 0.1257], ["C", 0.8333, 0.0, 0.1257], ["C", 0.6667, 0.1667, 0.1257], ["C", 0.8333, 0.5, 0.1257], ["C", 0.0, 0.8333, 0.1257], ["C", 0.0, 0.3333, 0.1257], ["Si", 0.1667, 0.6667, 0.1675], ["Si", 0.3333, 0.0, 0.1675], ["Si", 0.1667, 0.1667, 0.1675], ["Si", 0.3333, 0.5, 0.1675], ["Si", 0.5, 0.8333, 0.1675], ["Si", 0.5, 0.3333, 0.1675], ["Si", 0.6667, 0.6667, 0.1675], ["Si", 0.8333, 0.0, 0.1675], ["Si", 0.6667, 0.1667, 0.1675], ["Si", 0.8333, 0.5, 0.1675], ["Si", 0.0, 0.8333, 0.1675], ["Si", 0.0, 0.3333, 0.1675], ["C", 1.0, 0.5, 0.1813], ["C", 0.1667, 0.8333, 0.1813], ["C", 0.0, 0.0, 0.1813], ["C", 0.1667, 0.3333, 0.1813], ["C", 0.3333, 0.6667, 0.1813], ["C", 0.3333, 0.1667, 0.1813], ["C", 0.5, 0.5, 0.1813], ["C", 0.6667, 0.8333, 0.1813], ["C", 0.5, 1.0, 0.1813], ["C", 0.6667, 0.3333, 0.1813], ["C", 0.8333, 0.6667, 0.1813], ["C", 0.8333, 0.1667, 0.1813], ["Si", 1.0, 0.5, 0.2233], ["Si", 0.1667, 0.8333, 0.2233], ["Si", 0.0, 0.0, 0.2233], ["Si", 0.1667, 0.3333, 0.2233], ["Si", 0.3333, 0.6667, 0.2233], ["Si", 0.3333, 0.1667, 0.2233], ["Si", 0.5, 0.5, 0.2233], ["Si", 0.6667, 0.8333, 0.2233], ["Si", 0.5, 1.0, 0.2233], ["Si", 0.6667, 0.3333, 0.2233], ["Si", 0.8333, 0.6667, 0.2233], ["Si", 0.8333, 0.1667, 0.2233], ["C", 0.1667, 0.6667, 0.2373], ["C", 0.3333, 0.0, 0.2373], ["C", 0.1667, 0.1667, 0.2373], ["C", 0.3333, 0.5, 0.2373], ["C", 0.5, 0.8333, 0.2373], ["C", 0.5, 0.3333, 0.2373], ["C", 0.6667, 0.6667, 0.2373], ["C", 0.8333, 0.0, 0.2373], ["C", 0.6667, 0.1667, 0.2373], ["C", 0.8333, 0.5, 0.2373], ["C", 0.0, 0.8333, 0.2373], ["C", 0.0, 0.3333, 0.2373], ["H", 0.1667, 0.6667, 0.261], ["H", 0.3333, 0.0, 0.261], ["H", 0.1667, 0.1667, 0.261], ["H", 0.3333, 0.5, 0.261], ["H", 0.5, 0.8333, 0.261], ["H", 0.5, 0.3333, 0.261], ["H", 0.6667, 0.6667, 0.261], ["H", 0.8333, 0.0, 0.261], ["H", 0.6667, 0.1667, 0.261], ["H", 0.8333, 0.5, 0.261], ["H", 0.0, 0.8333, 0.261], ["H", 0.0, 0.3333, 0.261], ["O", 0.9918, 0.8478, 0.6862], ["O", 0.8077, 0.406, 0.9168], ["Sc", 0.3094, 0.3011, 0.6769], ["O", 0.5005, 0.1402, 0.9106], ["Si", 0.6882, 0.8506, 0.9265], ["O", 0.828, 0.7866, 0.8006], ["O", 0.1735, 0.2594, 0.8098], ["Sc", 0.2739, 0.5557, 0.7279], ["O", 0.8422, 0.6676, 0.6429], ["O", 0.0345, 0.0572, 0.7592], ["Si", 0.468, 0.5275, 0.9276], ["O", 0.4964, 0.5134, 0.6461], ["O", 0.6304, 0.9449, 0.9084], ["O", 0.8369, 0.1605, 0.643], ["Sc", 0.3485, 0.0038, 0.9421], ["O", 0.6547, 0.6086, 0.7581], ["O", 0.7074, 0.7954, 0.8532], ["O", 0.3047, 0.8269, 0.6934], ["O", 0.8566, 0.9258, 0.9139], ["Sc", 0.5269, 0.4415, 0.7289], ["Sc", 0.3339, 0.9502, 0.8189], ["O", 0.0962, 0.3641, 0.8571], ["O", 0.1897, 0.0165, 0.9132], ["Si", 0.8696, 0.5269, 0.9441], ["Sc", 0.2034, 0.629, 0.846], ["O", 0.489, 0.32, 0.6904], ["Sc", 0.5405, 0.5784, 0.8639], ["O", 0.1807, 0.271, 0.8993], ["O", 0.9465, 0.769, 0.7493], ["Sc", 0.6234, 0.2443, 0.6867], ["O", 0.6088, 0.2576, 0.8091], ["O", 0.5996, 0.6831, 0.9134], ["O", 0.5004, 0.0651, 0.7213], ["O", 0.8719, 0.204, 0.9003], ["Sc", 0.08, 0.9625, 0.729], ["O", 0.9992, 0.5159, 0.9639], ["O", 0.1642, 0.8386, 0.9636], ["Sc", 0.125, 0.6491, 0.6733], ["O", 0.1507, 0.9154, 0.8026], ["O", 0.4214, 0.1369, 0.8545], ["Sc", 0.977, 0.32, 0.6681], ["O", 0.7014, 0.6442, 0.6892], ["O", 0.6735, 0.8412, 0.962], ["O", 0.3498, 0.5422, 0.7695], ["Sc", 0.0128, 0.8589, 0.9328], ["O", 0.0861, 0.5568, 0.7493], ["Sc", 0.7962, 0.0202, 0.8736], ["O", 0.4804, 0.4238, 0.902], ["O", 0.3139, 0.6873, 0.6434], ["Si", 0.6872, 0.7813, 0.8174], ["O", 0.6735, 0.3661, 0.7292], ["Si", 0.5609, 0.2875, 0.8416], ["Si", 0.1236, 0.9824, 0.6618], ["Sc", 0.4735, 0.9708, 0.8833], ["O", 0.6735, 0.3294, 0.6456], ["O", 0.4876, 0.9999, 0.7874], ["O", 0.2582, 0.7236, 0.803], ["Si", 0.8642, 0.6809, 0.6787], ["O", 0.3307, 0.8438, 0.9142], ["O", 0.871, 0.5733, 0.7849], ["Sc", 0.9093, 0.4, 0.8795], ["O", 0.5305, 0.0354, 0.964], ["O", 0.5298, 0.6336, 0.8148], ["O", 0.003, 0.0043, 0.9631], ["Sc", 0.6972, 0.1954, 0.9339], ["O", 0.1214, 0.5231, 0.8951], ["O", 0.6408, 0.8002, 0.6455], ["O", 0.2286, 0.9021, 0.743], ["O", 0.8404, 0.1694, 0.962], ["Sc", 0.4409, 0.7514, 0.7833], ["O", 0.4443, 0.3103, 0.766], ["Sc", 0.8412, 0.4128, 0.812], ["O", 0.6625, 0.8954, 0.7981], ["Si", 0.0417, 0.2465, 0.8307], ["O", 0.713, 0.3645, 0.9642], ["O", 0.8364, 0.6496, 0.9629], ["O", 0.6491, 0.044, 0.8505], ["O", 0.1629, 0.3244, 0.6454], ["O", 0.3284, 0.4104, 0.7142], ["Sc", 0.1973, 0.6605, 0.9326], ["O", 0.9104, 0.264, 0.8162], ["Sc", 0.011, 0.1716, 0.9349], ["O", 0.5113, 0.0147, 0.6446], ["Sc", 0.5655, 0.2063, 0.761], ["O", 0.3441, 0.171, 0.9629], ["O", 0.0047, 0.4939, 0.6424], ["Sc", 0.3393, 0.1999, 0.8959], ["O", 0.9873, 0.664, 0.9214], ["Si", 0.2163, 0.4368, 0.8893], ["O", 0.321, 0.8377, 0.8548], ["O", 0.1523, 0.8506, 0.6446], ["Sc", 0.1029, 0.7212, 0.7717], ["Sc", 0.6916, 0.0949, 0.8061], ["O", 0.3176, 0.5245, 0.9204], ["O", 0.128, 0.4919, 0.6941], ["Sc", 0.389, 0.4144, 0.7949], ["Si", 0.3636, 0.9036, 0.726], ["O", 0.8267, 0.2728, 0.6992], ["O", 0.7219, 0.3641, 0.8562], ["O", 0.9231, 0.5839, 0.6934], ["O", 0.9568, 0.0736, 0.8398], ["Si", 0.8122, 0.6783, 0.7715], ["O", 0.5012, 0.4017, 0.8383], ["O", 0.0021, 0.9959, 0.642], ["O", 0.7743, 0.2636, 0.7698], ["O", 0.3443, 0.5498, 0.8646], ["O", 0.2854, 0.1299, 0.6437], ["Sc", 0.0421, 0.0173, 0.7995], ["Sc", 0.8803, 0.4086, 0.7329], ["O", 0.4835, 0.6843, 0.691], ["O", 0.1774, 0.0896, 0.6916], ["O", 0.1438, 0.315, 0.963], ["O", 0.3303, 0.6838, 0.9651], ["Si", 0.5817, 0.6556, 0.6683], ["Sc", 0.4676, 0.842, 0.6678], ["O", 0.9944, 0.5405, 0.8414], ["O", 0.4992, 0.5067, 0.9615], ["O", 0.3971, 0.7851, 0.7418]]}, "structure_after_r2scan": {"lattice_angstrom": [[9.228, 5.328, 0.0], [-9.228, 5.328, 0.0], [0.0, 0.0, 45.097]], "sites_fractional": [["Si", 0.997, 0.4954, 0.6064], ["Si", 0.1637, 0.8356, 0.6073], ["Si", 0.9969, 0.9987, 0.6063], ["Si", 0.1638, 0.3293, 0.6089], ["Si", 0.3268, 0.668, 0.6076], ["Si", 0.3238, 0.1586, 0.6079], ["Si", 0.4971, 0.4992, 0.6086], ["Si", 0.6627, 0.827, 0.6078], ["Si", 0.5028, 0.005, 0.6084], ["Si", 0.6667, 0.3306, 0.6102], ["Si", 0.835, 0.6644, 0.6069], ["Si", 0.8305, 0.1635, 0.6078], ["C", 0.1619, 0.6672, 0.5937], ["C", 0.333, 0.9984, 0.594], ["C", 0.1635, 0.1655, 0.593], ["C", 0.3309, 0.5003, 0.5952], ["C", 0.4987, 0.8331, 0.5947], ["C", 0.4956, 0.3302, 0.5965], ["C", 0.6653, 0.6629, 0.5944], ["C", 0.828, 0.9945, 0.5943], ["C", 0.6663, 0.1672, 0.5937], ["C", 0.8307, 0.4969, 0.5939], ["C", 0.9979, 0.8325, 0.5929], ["C", 0.9992, 0.3302, 0.5935], ["Si", 0.1657, 0.6671, 0.5518], ["Si", 0.3334, 0.9997, 0.552], ["Si", 0.1662, 0.1669, 0.5517], ["Si", 0.3326, 0.4997, 0.5525], ["Si", 0.5001, 0.8337, 0.5522], ["Si", 0.4991, 0.3325, 0.5529], ["Si", 0.6663, 0.6659, 0.552], ["Si", 0.8319, 0.9987, 0.552], ["Si", 0.6667, 0.1671, 0.5522], ["Si", 0.8325, 0.4988, 0.552], ["Si", 0.9998, 0.833, 0.5515], ["Si", 0.9999, 0.3325, 0.5519], ["C", 0.1667, 0.5, 0.538], ["C", 0.3333, 0.8333, 0.538], ["C", 0.1667, 1.0, 0.538], ["C", 0.3333, 0.3333, 0.538], ["C", 0.5, 0.6667, 0.538], ["C", 0.5, 0.1667, 0.538], ["C", 0.6667, 0.5, 0.538], ["C", 0.8333, 0.8333, 0.538], ["C", 0.6667, 1.0, 0.538], ["C", 0.8333, 0.3333, 0.538], ["C", 0.0, 0.6667, 0.538], ["C", 0.0, 0.1667, 0.538], ["Si", 0.1667, 0.5, 0.496], ["Si", 0.3333, 0.8333, 0.496], ["Si", 0.1667, 1.0, 0.496], ["Si", 0.3333, 0.3333, 0.496], ["Si", 0.5, 0.6667, 0.496], ["Si", 0.5, 0.1667, 0.496], ["Si", 0.6667, 0.5, 0.496], ["Si", 0.8333, 0.8333, 0.496], ["Si", 0.6667, 1.0, 0.496], ["Si", 0.8333, 0.3333, 0.496], ["Si", 0.0, 0.6667, 0.496], ["Si", 0.0, 0.1667, 0.496], ["C", 0.1667, 0.6667, 0.482], ["C", 0.3333, 0.0, 0.482], ["C", 0.1667, 0.1667, 0.482], ["C", 0.3333, 0.5, 0.482], ["C", 0.5, 0.8333, 0.482], ["C", 0.5, 0.3333, 0.482], ["C", 0.6667, 0.6667, 0.482], ["C", 0.8333, 0.0, 0.482], ["C", 0.6667, 0.1667, 0.482], ["C", 0.8333, 0.5, 0.482], ["C", 0.0, 0.8333, 0.482], ["C", 0.0, 0.3333, 0.482], ["Si", 0.1667, 0.6667, 0.4402], ["Si", 0.3333, 0.0, 0.4402], ["Si", 0.1667, 0.1667, 0.4402], ["Si", 0.3333, 0.5, 0.4402], ["Si", 0.5, 0.8333, 0.4402], ["Si", 0.5, 0.3333, 0.4402], ["Si", 0.6667, 0.6667, 0.4402], ["Si", 0.8333, 0.0, 0.4402], ["Si", 0.6667, 0.1667, 0.4402], ["Si", 0.8333, 0.5, 0.4402], ["Si", 0.0, 0.8333, 0.4402], ["Si", 0.0, 0.3333, 0.4402], ["C", 1.0, 0.5, 0.4263], ["C", 0.1667, 0.8333, 0.4263], ["C", 0.0, 0.0, 0.4263], ["C", 0.1667, 0.3333, 0.4263], ["C", 0.3333, 0.6667, 0.4263], ["C", 0.3333, 0.1667, 0.4263], ["C", 0.5, 0.5, 0.4263], ["C", 0.6667, 0.8333, 0.4263], ["C", 0.5, 1.0, 0.4263], ["C", 0.6667, 0.3333, 0.4263], ["C", 0.8333, 0.6667, 0.4263], ["C", 0.8333, 0.1667, 0.4263], ["Si", 1.0, 0.5, 0.3843], ["Si", 0.1667, 0.8333, 0.3843], ["Si", 0.0, 0.0, 0.3843], ["Si", 0.1667, 0.3333, 0.3843], ["Si", 0.3333, 0.6667, 0.3843], ["Si", 0.3333, 0.1667, 0.3843], ["Si", 0.5, 0.5, 0.3843], ["Si", 0.6667, 0.8333, 0.3843], ["Si", 0.5, 1.0, 0.3843], ["Si", 0.6667, 0.3333, 0.3843], ["Si", 0.8333, 0.6667, 0.3843], ["Si", 0.8333, 0.1667, 0.3843], ["C", 0.1667, 0.6667, 0.3704], ["C", 0.3333, 0.0, 0.3704], ["C", 0.1667, 0.1667, 0.3704], ["C", 0.3333, 0.5, 0.3704], ["C", 0.5, 0.8333, 0.3704], ["C", 0.5, 0.3333, 0.3704], ["C", 0.6667, 0.6667, 0.3704], ["C", 0.8333, 0.0, 0.3704], ["C", 0.6667, 0.1667, 0.3704], ["C", 0.8333, 0.5, 0.3704], ["C", 0.0, 0.8333, 0.3704], ["C", 0.0, 0.3333, 0.3704], ["H", 0.1667, 0.6667, 0.3466], ["H", 0.3333, 0.0, 0.3466], ["H", 0.1667, 0.1667, 0.3466], ["H", 0.3333, 0.5, 0.3466], ["H", 0.5, 0.8333, 0.3466], ["H", 0.5, 0.3333, 0.3466], ["H", 0.6667, 0.6667, 0.3466], ["H", 0.8333, 0.0, 0.3466], ["H", 0.6667, 0.1667, 0.3466], ["H", 0.8333, 0.5, 0.3466], ["H", 0.0, 0.8333, 0.3466], ["H", 0.0, 0.3333, 0.3466], ["Si", 0.0022, 0.502, 0.0014], ["Si", 0.1666, 0.8328, 0.0006], ["Si", 0.0033, 0.002, 0.9998], ["Si", 0.1648, 0.3312, 0.9989], ["Si", 0.3342, 0.6695, 0.0002], ["Si", 0.3362, 0.1688, 0.9984], ["Si", 0.4988, 0.4998, 0.9988], ["Si", 0.6687, 0.8353, 0.9993], ["Si", 0.5082, 0.0058, 0.0004], ["Si", 0.6742, 0.3387, 0.0005], ["Si", 0.8332, 0.6637, 0.0003], ["Si", 0.8365, 0.1682, 0.9993], ["C", 0.1674, 0.6678, 0.0146], ["C", 0.336, 0.0007, 0.0133], ["C", 0.1695, 0.1677, 0.0136], ["C", 0.3333, 0.4997, 0.0128], ["C", 0.504, 0.8361, 0.0136], ["C", 0.5036, 0.3359, 0.0127], ["C", 0.6669, 0.667, 0.0125], ["C", 0.8353, 0.001, 0.0132], ["C", 0.6723, 0.1712, 0.0141], ["C", 0.8367, 0.5027, 0.0152], ["C", 0.9992, 0.8331, 0.0134], ["C", 0.001, 0.3346, 0.0137], ["Si", 0.1666, 0.6668, 0.0561], ["Si", 0.3337, 0.0, 0.0554], ["Si", 0.1673, 0.1669, 0.0554], ["Si", 0.333, 0.4993, 0.0552], ["Si", 0.5009, 0.8339, 0.0556], ["Si", 0.5003, 0.3337, 0.0552], ["Si", 0.6665, 0.6666, 0.0553], ["Si", 0.8335, 0.0003, 0.0554], ["Si", 0.668, 0.1676, 0.0558], ["Si", 0.8339, 0.5005, 0.0564], ["Si", 0.9996, 0.8332, 0.0557], ["Si", 1.0, 0.3333, 0.0556], ["C", 0.1667, 0.5, 0.0697], ["C", 0.3333, 0.8333, 0.0697], ["C", 0.1667, 1.0, 0.0697], ["C", 0.3333, 0.3333, 0.0697], ["C", 0.5, 0.6667, 0.0697], ["C", 0.5, 0.1667, 0.0697], ["C", 0.6667, 0.5, 0.0697], ["C", 0.8333, 0.8333, 0.0697], ["C", 0.6667, 1.0, 0.0697], ["C", 0.8333, 0.3333, 0.0697], ["C", 0.0, 0.6667, 0.0697], ["C", 0.0, 0.1667, 0.0697], ["Si", 0.1667, 0.5, 0.1117], ["Si", 0.3333, 0.8333, 0.1117], ["Si", 0.1667, 1.0, 0.1117], ["Si", 0.3333, 0.3333, 0.1117], ["Si", 0.5, 0.6667, 0.1117], ["Si", 0.5, 0.1667, 0.1117], ["Si", 0.6667, 0.5, 0.1117], ["Si", 0.8333, 0.8333, 0.1117], ["Si", 0.6667, 1.0, 0.1117], ["Si", 0.8333, 0.3333, 0.1117], ["Si", 0.0, 0.6667, 0.1117], ["Si", 0.0, 0.1667, 0.1117], ["C", 0.1667, 0.6667, 0.1257], ["C", 0.3333, 0.0, 0.1257], ["C", 0.1667, 0.1667, 0.1257], ["C", 0.3333, 0.5, 0.1257], ["C", 0.5, 0.8333, 0.1257], ["C", 0.5, 0.3333, 0.1257], ["C", 0.6667, 0.6667, 0.1257], ["C", 0.8333, 0.0, 0.1257], ["C", 0.6667, 0.1667, 0.1257], ["C", 0.8333, 0.5, 0.1257], ["C", 0.0, 0.8333, 0.1257], ["C", 0.0, 0.3333, 0.1257], ["Si", 0.1667, 0.6667, 0.1675], ["Si", 0.3333, 0.0, 0.1675], ["Si", 0.1667, 0.1667, 0.1675], ["Si", 0.3333, 0.5, 0.1675], ["Si", 0.5, 0.8333, 0.1675], ["Si", 0.5, 0.3333, 0.1675], ["Si", 0.6667, 0.6667, 0.1675], ["Si", 0.8333, 0.0, 0.1675], ["Si", 0.6667, 0.1667, 0.1675], ["Si", 0.8333, 0.5, 0.1675], ["Si", 0.0, 0.8333, 0.1675], ["Si", 0.0, 0.3333, 0.1675], ["C", 1.0, 0.5, 0.1813], ["C", 0.1667, 0.8333, 0.1813], ["C", 0.0, 0.0, 0.1813], ["C", 0.1667, 0.3333, 0.1813], ["C", 0.3333, 0.6667, 0.1813], ["C", 0.3333, 0.1667, 0.1813], ["C", 0.5, 0.5, 0.1813], ["C", 0.6667, 0.8333, 0.1813], ["C", 0.5, 1.0, 0.1813], ["C", 0.6667, 0.3333, 0.1813], ["C", 0.8333, 0.6667, 0.1813], ["C", 0.8333, 0.1667, 0.1813], ["Si", 1.0, 0.5, 0.2233], ["Si", 0.1667, 0.8333, 0.2233], ["Si", 0.0, 0.0, 0.2233], ["Si", 0.1667, 0.3333, 0.2233], ["Si", 0.3333, 0.6667, 0.2233], ["Si", 0.3333, 0.1667, 0.2233], ["Si", 0.5, 0.5, 0.2233], ["Si", 0.6667, 0.8333, 0.2233], ["Si", 0.5, 1.0, 0.2233], ["Si", 0.6667, 0.3333, 0.2233], ["Si", 0.8333, 0.6667, 0.2233], ["Si", 0.8333, 0.1667, 0.2233], ["C", 0.1667, 0.6667, 0.2373], ["C", 0.3333, 0.0, 0.2373], ["C", 0.1667, 0.1667, 0.2373], ["C", 0.3333, 0.5, 0.2373], ["C", 0.5, 0.8333, 0.2373], ["C", 0.5, 0.3333, 0.2373], ["C", 0.6667, 0.6667, 0.2373], ["C", 0.8333, 0.0, 0.2373], ["C", 0.6667, 0.1667, 0.2373], ["C", 0.8333, 0.5, 0.2373], ["C", 0.0, 0.8333, 0.2373], ["C", 0.0, 0.3333, 0.2373], ["H", 0.1667, 0.6667, 0.261], ["H", 0.3333, 0.0, 0.261], ["H", 0.1667, 0.1667, 0.261], ["H", 0.3333, 0.5, 0.261], ["H", 0.5, 0.8333, 0.261], ["H", 0.5, 0.3333, 0.261], ["H", 0.6667, 0.6667, 0.261], ["H", 0.8333, 0.0, 0.261], ["H", 0.6667, 0.1667, 0.261], ["H", 0.8333, 0.5, 0.261], ["H", 0.0, 0.8333, 0.261], ["H", 0.0, 0.3333, 0.261], ["O", 0.9936, 0.8446, 0.6864], ["O", 0.8071, 0.3978, 0.9173], ["Sc", 0.3121, 0.2979, 0.6766], ["O", 0.4967, 0.1303, 0.9111], ["Si", 0.685, 0.841, 0.9272], ["O", 0.8282, 0.7731, 0.8015], ["O", 0.1714, 0.248, 0.8107], ["Sc", 0.2745, 0.5486, 0.7279], ["O", 0.843, 0.6664, 0.643], ["O", 0.0431, 0.0517, 0.7602], ["Si", 0.4667, 0.5182, 0.9282], ["O", 0.4976, 0.5121, 0.6464], ["O", 0.6261, 0.9332, 0.9089], ["O", 0.8372, 0.1612, 0.6432], ["Sc", 0.3453, 0.995, 0.9429], ["O", 0.6564, 0.5995, 0.7584], ["O", 0.7068, 0.7816, 0.8539], ["O", 0.3055, 0.8219, 0.6938], ["O", 0.8526, 0.9158, 0.9145], ["Sc", 0.5258, 0.4316, 0.7296], ["Sc", 0.3327, 0.9347, 0.8199], ["O", 0.0947, 0.3522, 0.8577], ["O", 0.1871, 0.0057, 0.9132], ["Si", 0.8658, 0.5199, 0.9446], ["Sc", 0.2007, 0.6141, 0.846], ["O", 0.491, 0.3154, 0.6908], ["Sc", 0.5392, 0.5646, 0.8646], ["O", 0.1785, 0.2612, 0.9002], ["O", 0.9494, 0.7632, 0.7501], ["Sc", 0.627, 0.2414, 0.6863], ["O", 0.6072, 0.2442, 0.8095], ["O", 0.5986, 0.6735, 0.9143], ["O", 0.5036, 0.0571, 0.7219], ["O", 0.867, 0.1933, 0.9003], ["Sc", 0.0832, 0.9562, 0.7292], ["O", 0.9971, 0.5115, 0.9643], ["O", 0.1605, 0.832, 0.9638], ["Sc", 0.1259, 0.6463, 0.6731], ["O", 0.1507, 0.9034, 0.8035], ["O", 0.4198, 0.1218, 0.8548], ["Sc", 0.9801, 0.3183, 0.6681], ["O", 0.7033, 0.6442, 0.6893], ["O", 0.6709, 0.8354, 0.9625], ["O", 0.351, 0.5327, 0.7699], ["Sc", 0.0093, 0.8502, 0.9333], ["O", 0.0869, 0.5476, 0.7497], ["Sc", 0.7936, 0.007, 0.8745], ["O", 0.4795, 0.414, 0.9028], ["O", 0.3147, 0.6865, 0.6436], ["Si", 0.6871, 0.7675, 0.8181], ["O", 0.6728, 0.3571, 0.7299], ["Si", 0.5583, 0.273, 0.842], ["Si", 0.1259, 0.9804, 0.6618], ["Sc", 0.469, 0.9578, 0.8843], ["O", 0.6747, 0.3283, 0.6457], ["O", 0.4879, 0.9854, 0.7884], ["O", 0.2578, 0.7112, 0.8033], ["Si", 0.865, 0.6782, 0.6786], ["O", 0.3257, 0.8345, 0.9149], ["O", 0.8724, 0.5626, 0.7847], ["Sc", 0.9059, 0.3876, 0.8801], ["O", 0.5286, 0.0303, 0.9644], ["O", 0.5299, 0.6199, 0.8156], ["O", 0.0026, 0.0, 0.9633], ["Sc", 0.6938, 0.1888, 0.9347], ["O", 0.118, 0.5101, 0.8958], ["O", 0.6411, 0.7991, 0.6457], ["O", 0.2317, 0.8965, 0.7436], ["O", 0.8384, 0.165, 0.9623], ["Sc", 0.4428, 0.7423, 0.7835], ["O", 0.4432, 0.2999, 0.7666], ["Sc", 0.8385, 0.4006, 0.8123], ["O", 0.6637, 0.8824, 0.7989], ["Si", 0.0392, 0.2341, 0.8314], ["O", 0.7113, 0.3604, 0.9643], ["O", 0.8346, 0.6448, 0.9631], ["O", 0.646, 0.029, 0.851], ["O", 0.1649, 0.3226, 0.6455], ["O", 0.3294, 0.4041, 0.7142], ["Sc", 0.1923, 0.6503, 0.9332], ["O", 0.9076, 0.2512, 0.8171], ["Sc", 0.0084, 0.1659, 0.936], ["O", 0.5119, 0.0125, 0.6448], ["Sc", 0.5657, 0.1966, 0.7614], ["O", 0.3407, 0.1642, 0.9628], ["O", 0.0058, 0.4916, 0.6426], ["Sc", 0.337, 0.189, 0.8969], ["O", 0.9832, 0.6557, 0.9215], ["Si", 0.2146, 0.4262, 0.8899], ["O", 0.3186, 0.8212, 0.8556], ["O", 0.1537, 0.8488, 0.6448], ["Sc", 0.1046, 0.7126, 0.772], ["Sc", 0.6903, 0.0804, 0.8072], ["O", 0.317, 0.5156, 0.9207], ["O", 0.1315, 0.4906, 0.694], ["Sc", 0.3866, 0.403, 0.7956], ["Si", 0.3654, 0.8963, 0.7264], ["O", 0.8296, 0.2692, 0.6996], ["O", 0.7191, 0.3502, 0.8567], ["O", 0.9227, 0.58, 0.6933], ["O", 0.9544, 0.0615, 0.8406], ["Si", 0.814, 0.6686, 0.7717], ["O", 0.4974, 0.3862, 0.8392], ["O", 0.0041, 0.9951, 0.6424], ["O", 0.7747, 0.255, 0.7702], ["O", 0.343, 0.537, 0.865], ["O", 0.287, 0.1283, 0.6438], ["Sc", 0.0419, 0.0049, 0.8005], ["Sc", 0.8786, 0.3986, 0.7342], ["O", 0.4846, 0.6826, 0.6911], ["O", 0.1812, 0.0853, 0.692], ["O", 0.1417, 0.312, 0.9632], ["O", 0.3277, 0.6783, 0.9651], ["Si", 0.583, 0.6545, 0.6684], ["Sc", 0.4685, 0.8402, 0.6678], ["O", 0.9916, 0.5266, 0.8416], ["O", 0.4971, 0.4994, 0.9621], ["O", 0.3966, 0.7763, 0.7423]]}, "definitions": "The barrier for holes is the channel's valence edge less the insulator's, and that for electrons is the insulator's conduction edge less the channel's. By our own rule, the glass's valence edge passes over one filled level for every 20 anions, which in oxides usually puts it 0.2 to 0.7 eV under the highest, and with nitrogen can put it further. Its conduction edge passes over up to as many empty levels that are spread over fewer than ten atoms.", "notes_on_the_results": {"known_limit": "Against 12 measured cases on GaN and SiC, ten of this method's conduction edges were within about 0.8 eV, as often high as low. MgO's was about 3 eV too low, and that of an oxide of Al and Ti 1.5 eV too high. So a change in the barrier for electrons between insulators was no better than predicting none. "}, "run_times": ["r²SCAN and HSE06 on the channel's crystal (8 atoms): 8 s on 16 vCPUs (Intel Xeon).", "melt, quench and vibrations of the glass with PET-MAD, 6 runs (106 atoms): 912 to 1,011 s each on 4 vCPUs (Intel Xeon).", "r²SCAN relaxation of the glass in the DFT code, 6 runs (106 atoms): 208 to 504 s each on 16 vCPUs (AMD EPYC, Intel Xeon).", "levels of the glass in the DFT code, once with HSE06 and twice with dielectric-dependent PBE0, 6 runs (106 atoms): 251 to 939 s each on 16 vCPUs (AMD EPYC, Intel Xeon).", "melt and quench of the insulator on the channel with PET-MAD, 10 runs (286 atoms): 1,022 to 4,413 s each on 16 vCPUs (AMD EPYC, Intel Xeon).", "r²SCAN relaxation of the stack in the DFT code, 10 runs (382 atoms): 162 to 397 s each on 16 vCPUs (AMD EPYC, Intel Xeon)."]}